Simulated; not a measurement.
{"formula": "Ba6Ga2NF", "space_group": "Fm-3m", "property": "relaxed structure and formation energy", "method": {"name": "r²SCAN+rVV10", "program": "dft", "known_error": "On compounds with a large volume per atom in our tests, it missed measured formation enthalpies by 0.06 eV per atom and volumes by 1.7% on average. Its competing phases and elements may have used any of our builds. Put on one zero, their energies agreed within 0.13 meV per atom in nine of ten, but about one magnetic run in fifty ended in another state."}, "notes": ["A learned potential took the relaxation's first steps, and DFT finished it. No distortion of lower symmetry was looked for, except any that an order of spins or orbitals brings, so the crystal may be unstable against one.", "The hull is built from a list of measured and predicted phases of these elements, in the same method. Most of those were relaxed by a learned potential and then loosely by DFT, which in a few left the potential's cell as it was.", "The states at the Fermi level are averaged over about 0.1 eV.", "The formation energy is relative to bcc Ba, α-Ga, N₂ molecules and F₂ molecules.", "Our list of phases has no other structure of this formula, so none was compared."], "caution": "Some of these results are doubtful; see the notes after them.", "values": {"formation_energy_eV_per_atom": -1.003, "energy_above_hull_meV_per_atom": 32, "cohesive_energy_eV_per_atom": 3.51, "band_gap_eV": 0.0, "states_at_fermi_level_per_eV_per_atom": 0.59, "unenhanced_sommerfeld_coefficient_mJ_per_K2_per_mol_of_atoms": 1.4, "density_g_per_cm3": 5.07, "volume_Å3_per_atom": 32.66, "magnetic_order": "ferromagnetic", "kind_of_order_is_decided_in_this_method": false, "net_moment_μB_per_formula_unit": 1.8, "dimensions_of_bonding": 3, "is_polar": false, "nearest_neighbours_Å": {"Ba–N": 2.65, "Ba–F": 2.81, "Ba–Ga": 3.87}, "neighbours": {"Ba": "1 N at 2.65 Å, 1 F at 2.81 Å (N–Ba–F 180°), 4 Ba at 3.75 Å and 4 Ga at 3.87 Å", "Ga": "12 Ba at 3.87 Å [cuboctahedron]", "N": "6 Ba at 2.65 Å [NBa₆ octahedron]", "F": "6 Ba at 2.81 Å [FBa₆ octahedron]"}, "lowest_mixture_of_other_formulas": [{"formula": "Ba6Ga5N", "space_group": "R-3c", "share_of_atoms": 0.48, "formation_energy_eV_per_atom": -0.597, "structure_is_from": "the Materials Project"}, {"formula": "Ba3N", "space_group": "P6_3/mcm", "share_of_atoms": 0.24, "formation_energy_eV_per_atom": -0.48, "structure_is_from": "the Materials Project"}, {"formula": "BaF2", "space_group": "Fm-3m", "share_of_atoms": 0.15, "formation_energy_eV_per_atom": -4.222, "structure_is_from": "the Materials Project"}, {"formula": "Ba", "share_of_atoms": 0.13}], "energy_above_that_mixture_meV_per_atom": 32}, "structure": {"cell": {"a": 10.932}, "sites": [["Ba", "24e", 0.2427, 0, 0], ["Ga", "8c", 0.25, 0.25, 0.25], ["N", "4a", 0, 0, 0], ["F", "4b", 0.5, 0.5, 0.5]], "relaxed_in": "r²SCAN+rVV10", "before_relaxation": {"source": "a calculated one from the Alexandria database", "space_group": "Fm-3m", "cell": {"a": 11.134}, "sites": [["Ba", "24e", 0.2424, 0, 0], ["Ga", "8c", 0.25, 0.25, 0.25], ["N", "4a", 0, 0, 0], ["F", "4b", 0.5, 0.5, 0.5]]}}, "notes_on_the_results": {"notes": ["The magnetic order is undecided, since the lowest states are too close to rank with confidence. DFT often gives a metal weak moments that the real one lacks, so this one's may not be real."]}, "run_times": {"relaxation_and_ground_state": ["The learned potential PET-MAD, first guess at the structure, which DFT may not use (10 atoms): 15 s on 4 vCPUs (AMD EPYC).", "r²SCAN+rVV10 single point, 5 runs (10 atoms): from 8 s (5×5×5 k-mesh, light settings) to 33 s (5×5×5 k-mesh, spin-polarised, light settings) on 4 vCPUs (AMD EPYC), summing to 81 s.", "r²SCAN+rVV10 single point, 3 runs (20 atoms, 64 k-points, spin-polarised, light settings): 14 to 18 s each on 16 vCPUs (AMD EPYC), summing to 48 s.", "r²SCAN+rVV10 relaxation, 3 runs (10 atoms): from 8 s (7×7×7 k-mesh, 4 steps) to 16 s (7×7×7 k-mesh, spin-polarised, 3 steps) on 16 vCPUs (AMD EPYC), summing to 40 s.", "r²SCAN+rVV10 single point with band energies (10 atoms, 7×7×7 k-mesh, bands at 47 k-points, spin-polarised): 15 s on 16 vCPUs (AMD EPYC).", "Together these used 34 vCPU-minutes."]}}